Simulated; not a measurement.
{"formula": "K2Se2O5", "space_group": "P1", "property": "orbital make-up of the electronic states", "method": {"name": "r²SCAN, with Löwdin's projections of the states", "program": "our DFT code", "known_error": "In our tests on 61 crystals, our DFT code and VASP agreed within 0.05 eV on a centre and 1 point on a share nine times in ten, but another choice of orbitals often changes a share by 10 to 60% of itself, and typically moves a centre by 0.1 eV, or by 0.3 for an early metal's d and 0.7 for a metal's p."}, "notes": ["Our DFT code projects the states on free atoms' orbitals, made orthogonal by Löwdin's method, and our own script averages over energy, so counts and shares are approximate.", "A shell's centre is the mean energy of the middle 80% of its filled states, over all its element's atoms, and its marks are the means around their 10% and 90% points. Its count includes its share of the bonds, so a formally empty shell has one too.", "What a shell has below the lowest energy that is counted, as in the 2s bands of N, O and F, is left out, so its count can be short.", "Energies are from the valence-band top, and states are counted down to −12 eV, or −17 for K 3p. A shell may have gaps between its marks, so its centre is a mean and needn't be a level. Weight in a distant band can pull a mark far out, and the centre too.", "The shares of the highest filled and the lowest empty state are means over any states that are degenerate with them. Those within 0.3 eV can differ, since a flatter band nearby can outweigh that state.", "The rest of the states lies in shells that aren't named, such as most elements' outer s, or in no orbital, as between the atoms. Most metals' empty p shells aren't projected on, so their neighbours' counts and shares take in part of that weight.", "These states are calculated without spin–orbit coupling, which would split Se 4p.", "The remaining notes are on the crystal's structure and ground state.", "The gap in r²SCAN is typically 20 to 30% too narrow, by our tests."], "caution": "The crystal's structure or ground state is in some doubt; see the notes after the results.", "values": {"filled_shells": {"K 3p": {"electrons_per_atom": 6.0, "centre_eV": -11.6, "lower_mark_eV": -11.8, "upper_mark_eV": -11.4}, "Se 4p": {"electrons_per_atom": 2.2, "centre_eV": -4.57, "lower_mark_eV": -7.3, "upper_mark_eV": -1.6}, "O 2p": {"electrons_per_atom": 4.9, "centre_eV": -2.3, "lower_mark_eV": -5.9, "upper_mark_eV": -0.6}}, "shares_within_0.3_eV_of_the_valence_band_top_percent": {"O 2p": 75, "Se 4p": 11, "the rest": 14}, "shares_within_0.3_eV_of_the_conduction_band_bottom_percent": {"Se 4p": 51, "O 2p": 28, "the rest": 21}, "shares_of_the_highest_filled_state_percent": {"O 2p": 77, "Se 4p": 10, "the rest": 13}, "shares_of_the_lowest_empty_state_percent": {"Se 4p": 47, "O 2p": 27, "the rest": 26}}, "structure": {"cell": {"a": 4.144, "b": 6.262, "c": 7.583, "alpha": 106.19, "beta": 99.85, "gamma": 90.23}, "sites": [["K", "1a", 0, 0, 0], ["K", "1a", 0.4053, 0.5939, 0.2957], ["Se", "1a", 0.019, 0.2117, 0.4778], ["Se", "1a", 0.5859, 0.4518, 0.8374], ["O", "1a", 0.2459, 1.0088, 0.3846], ["O", "1a", 0.3291, 0.4456, 0.6125], ["O", "1a", 0.4099, 0.2523, 0.8993], ["O", "1a", 0.4851, 0.6924, 0.9715], ["O", "1a", 0.8959, 0.33, 0.3088]], "relaxed_in": "r²SCAN", "starting_structure": "a calculated one from the Alexandria database"}, "ground_state": {"method": "r²SCAN", "program": "our DFT code", "energy_above_hull_meV_per_atom": 39, "magnetic_order": "none"}, "notes_on_the_results": {"notes": ["The highest energy at which K 3p holds most of the states is −11.42 eV, and the next band begins 0.20 eV above that.", "The remaining notes are on the crystal's structure and ground state.", "The crystal's relaxation moved far from the starting structure.", "The crystal lies 39 meV per atom above another structure of this formula, one from the Materials Project in space group Pbca."]}, "run_times": {"this_property": ["Our DFT code, r²SCAN single point with density of states (9 atoms, 96 k-points, 1,008-point k-mesh for the density of states): 60 s on 16 vCPUs (Intel Xeon)."]}}